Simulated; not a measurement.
{"formula": "Ba5Au", "space_group": "Cm", "property": "Mössbauer parameters", "of": {"nucleus": "197Au"}, "method": {"name": "r²SCAN", "program": "dft", "known_error": "Those of linear gold(I) were 11 to 38% too small, and those of square-planar gold(III) up to 1.9 mm/s off, most of all where the measured one is near zero. These runs use the DFT code's usual PAW data, as the ground state did."}, "notes": ["The hyperfine field rests on the calculated magnetic order, leaves out its orbital and dipolar parts, which can be as large, and isn't given as a value. It has hardly been tested at this nucleus, and may be several times off.", "Spin–orbit coupling is left out, which can move the gradients at and beside Au. In our tests it moved some heavy elements' by next to nothing, and Bi's in Bi₂Se₃ by over half.", "The gradients are those of the magnetic state, whose order, uneven filling of the orbitals or slight distortion can give a site a gradient or an asymmetry that the structure's symmetry forbids.", "The line was fitted to shifts from −1.47 to +2.45 mm/s, so one outside that range may be further off.", "The remaining notes are on the crystal's structure and ground state.", "r²SCAN can give a metal moments that are too large, or that the real one lacks, and can choose the wrong order."], "caution": "The crystal's structure or ground state is in some doubt; see the notes after the results.", "structure": {"cell": {"a": 15.014, "b": 4.275, "c": 11.261, "beta": 106.94}, "sites": [["Ba", "2a", 0, 0, 0], ["Ba", "2a", 0.095, 0, 0.4112], ["Ba", "2a", 0.3005, 0, 0.2062], ["Ba", "2a", 0.3942, 0, 0.6087], ["Ba", "2a", 0.7003, 0, 0.8001], ["Au", "2a", 0.7632, 0, 0.4122]], "relaxed_in": "r²SCAN", "starting_structure": "a calculated one from the Alexandria database"}, "values": {"sites": {"Au": {"isomer_shift_mm_per_s": null, "quadrupole_splitting_mm_per_s": 1.77, "Vzz_1e21_V_per_m2": 16.5, "asymmetry": 0.27, "Vzz_axis": "along b", "contact_hyperfine_field_T": null}}}, "ground_state": {"method": "r²SCAN", "program": "dft", "energy_above_hull_meV_per_atom": null, "magnetic_order": "ferromagnetic"}, "notes_on_the_results": {"notes": ["The parameters are for atoms at rest. Velocities are for the γ ray of 77.3 keV. The splitting has the sign of eQVzz, for the ground level's tabulated quadrupole moment Q of +547 mb (Stone, IAEA, INDC(NDS)-0833, 2021).", "At Au the isomer shift comes out as +8.20 mm/s.", "At Au the calculation gives a contact hyperfine field of −34.2 T, counted as positive along the crystal's net spin moment.", "The isomer shift is against a source in Pt, from the density at the nucleus by a straight line that is fitted to the measured shifts of 12 sites. It misses those by nearly a fifth of their range, so the shift isn't given as a value.", "The remaining notes are on the crystal's structure and ground state.", "The crystal's relaxation moved far from the starting structure.", "We don't give the energy above the hull, which is in doubt."]}, "run_times": {"this_property": ["r²SCAN single point with electric field gradients (6 atoms, 1,440 k-points, spin-polarised): 5.0 min on 16 vCPUs (Intel Xeon).", "r²SCAN single point with electric field gradients on a coarser k-mesh as a check (6 atoms, 640 k-points, spin-polarised): 6.4 min on 16 vCPUs (Intel Xeon).", "Together these used 3.0 vCPU-hours."]}}